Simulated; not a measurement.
{"formula": "SrCa(CO3)2", "space_group": "Pmc2_1", "property": "point defect", "of": {"defect": "Ca vacancy"}, "method": {"name": "HSE06 supercell at one k-point, with the atoms held where r²SCAN left them after a search in PBEsol, and corrected for its size", "program": "VASP 6.6.1, with our DFT code for the band gap and the permittivities, and pydefect 0.10.1 for the correction", "known_error": "This sort of defect wasn't checked systematically, but donors' levels deeper than 0.1 eV were 0.3 eV from measured ones on average, and anion vacancies' 0.5 eV; it binds localised holes less deeply than our study in r²SCAN, by up to 2 eV in the widest gaps."}, "notes": ["Charges from +2 to −2 were calculated, in a supercell of 80 atoms whose images lie 10.5 Å apart. There, at one mean-value k-point, away from Γ, VASP relaxed 33 defect structures with PBEsol, and then, with r²SCAN, the best at each charge that the defect held. A relaxation stops, often at its first step in the second functional, once it is predicted to gain under 4 meV more in the first or 8 meV in the second, and that gain is counted. One that runs out of steps may have up to 50 meV left. The size correction (after Kumagai and Oba) uses a static permittivity of 6.3 to 9.4 by axis.", "The remaining notes are on the crystal's structure and ground state.", "The gap in r²SCAN is typically 20 to 30% too narrow, by our tests."], "caution": "Some of these results are doubtful; see the notes after them.", "structure": {"cell": {"a": 5.246, "b": 6.393, "c": 7.343}, "sites": [["Sr", "2a", 0, 0.1115, 0], ["Ca", "2b", 0.5, 0.4823, 0.2947], ["C", "2a", 0, 0.4139, 0.5835], ["C", "2b", 0.5, 0.0383, 0.3222], ["O", "2a", 0, 0.2436, 0.6702], ["O", "2b", 0.5, 0.1504, 0.881], ["O", "4c", 0.211, 0.4923, 0.041], ["O", "4c", 0.2884, 0.1372, 0.2967]], "relaxed_in": "r²SCAN", "starting_structure": "a calculated one from the Materials Project"}, "values": {"stable_charges": null, "transition_levels": null}, "ground_state": {"method": "r²SCAN", "program": "our DFT code", "energy_above_hull_meV_per_atom": 3, "magnetic_order": "none"}, "notes_on_the_results": {"notes": ["The defect's levels aren't settled, since at a charge of +2 the whole cell rearranged. Started from the same rearrangement, the perfect supercell gains nothing that matters in PBEsol, so the rearrangement is the defect's own, and reaches too far for this cell. The study goes on without counting those runs of the defect, so none of the numbers below is settled.", "VASP then ran HSE06 on three of the defect's structures and on the perfect cell, with the atoms held. Those are the states that were stable in r²SCAN or might become so, and the hybrid hasn't tested any other charge. The valence-band top is the perfect cell's highest level, moved by r²SCAN's step from its k-point to the true top, and the gap of 6.8 eV is HSE06's by our DFT code.", "As the Fermi level rises through the gap, the defect's charge goes from 0 to −1, then −2. (0/−1) isn't settled: at a charge of 0, a further hole may well be held like the one before it, but this method can't show by how much. (−1/−2) lies 1.33 eV above the valence-band top and 5.46 eV below the conduction-band bottom. It isn't known whether the defect can turn positive.", "Counting from the valence-band top, the study from r²SCAN's energies, in the same gap, has (0/−1) not settled; (−1/−2) at 2.42 eV. That study's energy at a charge of −1 isn't plain r²SCAN's, whose self-interaction tends to spread a carrier. The trapped hole's energy is taken from its orbital, as calculated in the same structure without that carrier.", "At a charge of −2, its 7 nearest O (at first 2.37 to 2.47 Å away) move by 0.1 to 0.5 Å outwards, and its nearest C (at first 2.85 Å away) moves by under 0.05 Å on average. At a charge of −1, with one unpaired electron and 92% of the atoms' spin on three O, its 7 nearest O (at first 2.37 to 2.47 Å away) move by up to 0.4 Å outwards, and its nearest C (at first 2.85 Å away) moves about 0.05 Å inwards.", "With self-interaction taken out, the study in r²SCAN traps a hole 2.42 eV from the valence-band top, at a charge of −1. Methods can differ by half an eV or more on such a carrier, even on one structure.", "At a charge of +2 at least one starting structure didn't settle, or rearranged the whole cell, and is left out. At a charge of 0 or above, the vacancy's holes can bond the anions around it in many ways. So further starting structures brought those anions together, or moved one towards the empty site. The most promising new structures, if any, were also relaxed in r²SCAN, and count where it finds them clearly lower. A still lower one isn't ruled out.", "These further numbers aren't settled. A state at a charge of +2 isn't counted, since the whole cell rearranged. If it is counted, then by HSE06's own states, at +2, −1 and −2, (+2/−1) lies 0.79 eV above the valence-band top."]}, "run_times": {"this_property": ["Our DFT code, r²SCAN single point (20 atoms, 54 k-points): 20 s on 4 vCPUs (AMD EPYC).", "Our DFT code, HSE06 single point with band energies (20 atoms, 24 k-points, bands at 2 k-points): 55 s on 16 vCPUs (AMD EPYC).", "Our DFT code, r²SCAN single point with band energies (20 atoms, 72 k-points, bands at 4 k-points): 20 s on 4 vCPUs (AMD EPYC).", "Our DFT code, r²SCAN DFPT Γ-point phonons, permittivity and Born charges with their ground state (20 atoms, 54 k-points, further k-points of its own for the field's response): 51 s on 16 vCPUs (AMD EPYC).", "pydefect, finite-size charge corrections, 37 runs: 2 to 5 s each on 4 vCPUs, summing to 92 s.", "Its runs, timed or not, include those on the perfect crystal, and the semilocal search for the defect's structures."]}}